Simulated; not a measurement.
{"material": "amorphous Ge₃₈Se₅₄S₈", "nominal_atomic_percent": {"Ge": 38.0, "S": 8.0, "Se": 54.0}, "how_its_cells_were_made": "A learned potential (a NEP) cooled 6 melts of about 100 atoms (starting temperature 1200 K) at 0.7 K/ps, under 0.3 GPa, and another, PET-MAD, annealed them. VASP, in r²SCAN+rVV10 without spin, then relaxed each glass's atoms and volume at 0 K. The melts were cooled under a load, which was chosen to bring six trial glasses near their measured densities. So fast a quench leaves more disorder than a real glass has, and the composition may really crystallise or unmix.", "cells": 6, "density": {"method": "The volume that VASP's r²SCAN+rVV10 gave after the learned potential's quench.", "known_error": "It was about 4% under the measured density in 32 chalcogenide glasses and films.", "g_per_cm3": 4.25}, "thermal_conductivity": {"method": "Calculated by the harmonic theory of Allen and Feldman, in r²SCAN+rVV10 without spin, by our plane-wave PAW DFT code. That relaxed each cell's atoms again at its volume, to 0.003 eV/Å, and found its force constants by perturbation theory, at 300 eV and Γ. They were interpolated to 4×4×4 wavevectors, with the long-ranged forces of the Born charges. Those forces are left out in cell 2, where the filled and empty levels at that k-point, which may be a defect's, lie within 0.5 eV, and the levels there are smeared by 0.05 eV. A mode's diffusivity sums its couplings to the others by the heat flux, and we gave that sum's delta function a Gaussian's standard deviation of 0.43 to 0.45 meV, which is four spacings of the lower half of the modes. The modes have Bose–Einstein statistics, and the structure is frozen at every temperature. Anharmonicity, the long free paths of sound waves, any electrons' heat and a film's interfaces are left out.", "known_error": "It usually reads low, and it failed its check on changes. For about 35 chalcogenide glasses and films at room temperature, it gave a median of about 0.75 of the measured value, and 0.6 to 1.15 for eight in ten. Most bulk selenides read about 0.7, as did Ge₂Sb₂Te₅, the best-measured film, while one laboratory's films and two Te-rich glasses mostly read high. It followed the changes among bulk Ge–Ga–Se glasses, but among like tellurides it did worse than assuming none. Other temperatures are unchecked, and many such glasses soften or crystallise below 600 K.", "numerical_tests": "In tests on about ten chalcogenide cells, another k-point moved the value at 300 K by up to 4%, and the recommended 500 eV by about 1% at most. Leaving out the Born charges' forces lowered it by 2 to 6%. VASP's force constants, with our own sum, gave 7% more in one cell. Twice the atoms moved GeSe₂'s by −1 ± 3%.", "cautions": ["Some of these results are doubtful; see the notes after them."], "at_300_k_w_per_m_k": 0.178, "its_standard_error_over_the_cells": 0.003, "by_cell_at_300_k_w_per_m_k": {"1": 0.18, "2": 0.167, "3": 0.176, "4": 0.178, "5": 0.177, "6": 0.193}, "thermal_diffusivity_at_300_k_mm2_per_s": 0.131, "by_temperature_w_per_m_k": {"100 K": 0.157, "150 K": 0.168, "200 K": 0.174, "250 K": 0.177, "300 K": 0.178, "400 K": 0.18, "500 K": 0.181, "600 K": 0.181}, "notes_on_the_results": {"cautions": ["In cell 6, some interpolated modes away from Γ are imaginary, and are left out."]}}, "minimum_thermal_conductivity": {"method": "Cahill and Pohl's formula, for comparison, with the speeds of sound from Voigt's averages of VASP's r²SCAN+rVV10 elastic constants. For those a learned potential proposed how the ions follow a strain.", "known_error": "It reads high. For about 35 chalcogenides, the value at 300 K was a median 1.3 times the measured one, and 1.1 to 2.1 for eight in ten. Such cells' Young's moduli average about 14% under the measured ones, so the speeds are probably a little low.", "longitudinal_and_transverse_speeds_km_per_s": [2.59, 1.45], "at_300_k_w_per_m_k": 0.32, "at_high_temperature_w_per_m_k": 0.33}, "thermodynamics": {"method": "Our harmonic sums over the same r²SCAN+rVV10 modes of our DFT code, at constant volume.", "known_error": "They weren't checked against measurements. They leave out anharmonicity, expansion, the glass transition and the configurational entropy.", "heat_capacity_j_per_g_k": {"100 K": 0.225, "150 K": 0.274, "200 K": 0.299, "250 K": 0.313, "300 K": 0.321, "400 K": 0.33, "500 K": 0.335, "600 K": 0.337}, "vibrational_entropy_at_300_k_j_per_k_and_mole_of_atoms": 38.5, "zero_point_energy_mev_per_atom": 29.6}, "vibrations": {"method": "Our sums over the same harmonic r²SCAN+rVV10 modes and Allen–Feldman diffusivities of our DFT code, with the cells pooled. A participation ratio is 1 where all atoms share a mode's energy equally.", "known_error": "They weren't checked against measurements. In four cells of various glasses, VASP's wavenumbers agreed within about 5 cm⁻¹ (root mean square). So small a cell describes the lowest band poorly, and overstates a localised mode's participation ratio.", "columns": ["per cent of the modes", "their mean diffusivity in mm²/s", "per cent of the conductivity at 300 K", "their mean participation ratio at Γ", "per cent of the infrared intensity at Γ, by the Born charges of cells 1, 3, 4, 5 and 6"], "by_wavenumber_per_cm": {"0 to 50": [12.3, 0.369, 37.0, 0.45, 0.9], "50 to 100": [25.7, 0.189, 39.2, 0.46, 5.4], "100 to 150": [16.1, 0.101, 12.9, 0.36, 8.1], "150 to 200": [10.3, 0.032, 2.6, 0.16, 13.2], "200 to 250": [12.4, 0.03, 2.7, 0.16, 24.8], "250 to 300": [13.6, 0.045, 4.3, 0.18, 26.3], "300 to 350": [6.5, 0.026, 1.1, 0.1, 12.3], "350 to 400": [2.3, 0.01, 0.1, 0.03, 8.0], "400 to 450": [0.8, 0.003, 0.0, 0.03, 1.0]}}, "dielectric_response": {"method": "Perturbation theory in r²SCAN+rVV10 by our DFT code, on one shifted k-point, with the ions' part from the harmonic modes at Γ. One soft mode can dominate that part in a cell, so these are medians over cells 1, 3, 4, 5 and 6.", "known_error": "These weren't checked against measurements, and defect levels in a quenched cell's gap can inflate them. In 99 chalcogenide cells the electronic constant was a median 6% above that of a method in VASP, and the static one 9%. In cells 5 and 6, the program warned that the k-points may be too few for this response.", "electronic_dielectric_constant": 7.24, "static_dielectric_constant": 11.7, "mean_born_charges_e": {"Ge": 2.38, "S": -1.68, "Se": -1.42}}, "run_times": ["r²SCAN+rVV10 relaxation, perturbation theory with a field and Allen–Feldman sums in our DFT code, 5 runs (100 atoms): 848 to 1,078 s each on 16 vCPUs (AMD EPYC).", "r²SCAN+rVV10 relaxation, perturbation theory and Allen–Feldman sums in our DFT code (100 atoms): 835 s on 16 vCPUs (AMD EPYC)."]}